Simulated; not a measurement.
{"series": "Core levels after adsorption of MeNH2 on bare silicides and aluminides", "what_changes": "the compound", "about": "These values are gathered from the members' own records, and the series may have further members that aren't given here. A pair of members is compared in the methods that have both. The methods disagree on it if two put it in opposite orders, each by more than any stated margin, and it's otherwise too close to tell if one is within that margin. Signs are counted likewise. A percentage is null where the mean size is within the margin. Agreement between methods doesn't show that they're right.", "quantities": [{"quantity": "N 1s binding energy from the Fermi level, in eV", "methods_and_checks": ["Plane-wave PAW DFT in VASP 6.6.1, as the difference of total energies with and without a core hole, corrected on a surface for the hole's periodic images. Each functional takes the same structure, which r²SCAN+rVV10 in our DFT code relaxed, mostly from a learned potential's proposal. Each element's binding energies are tied to one measured line, so the functionals' agreement on their size shows little, and it's their changes between members that test them. The runs have a frozen core, and on our test molecules r²SCAN's 2p shifts of Al, Si, P and S were on average 6 to 7% larger than all-electron PySCF's, by up to 0.6 eV, and some metals' were off by as large a share or more. A small shift whose initial- and final-state parts nearly cancel can be off by a larger one. A member with unlike atoms of an element gives the sort that its note names. Unless the quantity names an element, that atom can be of another element from one member to the next, as the one that binds comes first. Outside metals each face has its own zero, its vacuum level, so a change of binding energy between faces includes that of their potentials, and spectra wouldn't show it as it stands. Members can differ in their site and coverage, and their own records have the known errors."], "members": [{"member": "bare C54-TiSi₂(001)", "note": "1s of N in MeNH2, bonded to 2 H and C, and to Ti of the surface; its sort is unchecked against measurements", "r²SCAN": 400.66, "RPBE": 400.57, "PBEsol": 400.58}, {"member": "bare CoSi₂(111), ending in a Si–Co–Si trilayer", "note": "1s of N in MeNH2, bonded to 2 H and C, and to Si of the surface; its sort is unchecked against measurements", "r²SCAN": 400.94, "RPBE": 400.93, "PBEsol": 400.91}, {"member": "bare NiSi(010), in the setting Pnma, whose b is the shortest axis", "note": "1s of N in MeNH2, bonded to 2 H and C, and to Si of the surface; its sort is unchecked against measurements", "r²SCAN": 401.06, "RPBE": 401.0, "PBEsol": 400.99}, {"member": "bare NiAl(110)", "note": "1s of N in MeNH2, bonded to 2 H and C, and to Al of the surface; its sort is unchecked against measurements", "r²SCAN": 400.34, "RPBE": 400.32, "PBEsol": 400.32}, {"member": "bare RuAl(110)", "note": "1s of N in MeNH2, bonded to 2 H and C, and to Ru of the surface; its sort is unchecked against measurements", "r²SCAN": 400.08, "RPBE": 400.09, "PBEsol": 400.11}], "agreement": {"margin": 0.1, "all methods": {"on_each_member's_sign": {"agree": 5, "disagree": 0}, "on_each_pair's_order": {"agree": 9, "disagree": 0, "too_close_to_tell": 1}}, "RPBE against r²SCAN": {"on_each_member's_sign": {"agree": 5, "disagree": 0}, "on_each_pair's_order": {"agree": 9, "disagree": 0, "too_close_to_tell": 1}, "mean_difference": -0.034, "mean_absolute_difference_as_percent_of_the_mean_size": 0.0, "mean_absolute_difference_in_changes_between_members_as_percent_of_their_mean_size": 9.8}, "PBEsol against r²SCAN": {"on_each_member's_sign": {"agree": 5, "disagree": 0}, "on_each_pair's_order": {"agree": 9, "disagree": 0, "too_close_to_tell": 1}, "mean_difference": -0.034, "mean_absolute_difference_as_percent_of_the_mean_size": 0.0, "mean_absolute_difference_in_changes_between_members_as_percent_of_their_mean_size": 10.5}}}, {"quantity": "shift from free MeNH2's N bonded to 2 H and C, in eV", "methods_and_checks": ["Plane-wave PAW DFT in VASP 6.6.1, as the difference of total energies with and without a core hole, corrected on a surface for the hole's periodic images. Each functional takes the same structure, which r²SCAN+rVV10 in our DFT code relaxed, mostly from a learned potential's proposal. Each element's binding energies are tied to one measured line, so the functionals' agreement on their size shows little, and it's their changes between members that test them. The runs have a frozen core, and on our test molecules r²SCAN's 2p shifts of Al, Si, P and S were on average 6 to 7% larger than all-electron PySCF's, by up to 0.6 eV, and some metals' were off by as large a share or more. A small shift whose initial- and final-state parts nearly cancel can be off by a larger one. A member with unlike atoms of an element gives the sort that its note names. Unless the quantity names an element, that atom can be of another element from one member to the next, as the one that binds comes first. Outside metals each face has its own zero, its vacuum level, so a change of binding energy between faces includes that of their potentials, and spectra wouldn't show it as it stands. Members can differ in their site and coverage, and their own records have the known errors."], "members": [{"member": "bare C54-TiSi₂(001)", "note": "1s of N in MeNH2, bonded to 2 H and C, and to Ti of the surface; counted from free MeNH2's N bonded to 2 H and C; its sort is unchecked against measurements", "r²SCAN": -0.67, "RPBE": -0.85, "PBEsol": -0.72}, {"member": "bare CoSi₂(111), ending in a Si–Co–Si trilayer", "note": "1s of N in MeNH2, bonded to 2 H and C, and to Si of the surface; counted from free MeNH2's N bonded to 2 H and C; its sort is unchecked against measurements", "r²SCAN": 1.13, "RPBE": 0.91, "PBEsol": 0.97}, {"member": "bare NiSi(010), in the setting Pnma, whose b is the shortest axis", "note": "1s of N in MeNH2, bonded to 2 H and C, and to Si of the surface; counted from free MeNH2's N bonded to 2 H and C; its sort is unchecked against measurements", "r²SCAN": 0.68, "RPBE": 0.46, "PBEsol": 0.57}, {"member": "bare NiAl(110)", "note": "1s of N in MeNH2, bonded to 2 H and C, and to Al of the surface; counted from free MeNH2's N bonded to 2 H and C; its sort is unchecked against measurements", "r²SCAN": 0.07, "RPBE": -0.14, "PBEsol": -0.01}, {"member": "bare RuAl(110)", "note": "1s of N in MeNH2, bonded to 2 H and C, and to Ru of the surface; counted from free MeNH2's N bonded to 2 H and C; its sort is unchecked against measurements", "r²SCAN": -0.27, "RPBE": -0.41, "PBEsol": -0.24}], "agreement": {"margin": 0.1, "all methods": {"on_each_member's_sign": {"agree": 4, "disagree": 0, "too_close_to_tell": 1}, "on_each_pair's_order": {"agree": 10, "disagree": 0}}, "RPBE against r²SCAN": {"on_each_member's_sign": {"agree": 4, "disagree": 0, "too_close_to_tell": 1}, "on_each_pair's_order": {"agree": 10, "disagree": 0}, "mean_difference": -0.194, "mean_absolute_difference_as_percent_of_the_mean_size": 34.4, "mean_absolute_difference_in_changes_between_members_as_percent_of_their_mean_size": 4.4}, "PBEsol against r²SCAN": {"on_each_member's_sign": {"agree": 4, "disagree": 0, "too_close_to_tell": 1}, "on_each_pair's_order": {"agree": 10, "disagree": 0}, "mean_difference": -0.074, "mean_absolute_difference_as_percent_of_the_mean_size": 15.2, "mean_absolute_difference_in_changes_between_members_as_percent_of_their_mean_size": 9.7}}}, {"quantity": "C 1s binding energy from the Fermi level, in eV", "methods_and_checks": ["Plane-wave PAW DFT in VASP 6.6.1, as the difference of total energies with and without a core hole, corrected on a surface for the hole's periodic images. Each functional takes the same structure, which r²SCAN+rVV10 in our DFT code relaxed, mostly from a learned potential's proposal. Each element's binding energies are tied to one measured line, so the functionals' agreement on their size shows little, and it's their changes between members that test them. The runs have a frozen core, and on our test molecules r²SCAN's 2p shifts of Al, Si, P and S were on average 6 to 7% larger than all-electron PySCF's, by up to 0.6 eV, and some metals' were off by as large a share or more. A small shift whose initial- and final-state parts nearly cancel can be off by a larger one. A member with unlike atoms of an element gives the sort that its note names. Unless the quantity names an element, that atom can be of another element from one member to the next, as the one that binds comes first. Outside metals each face has its own zero, its vacuum level, so a change of binding energy between faces includes that of their potentials, and spectra wouldn't show it as it stands. Members can differ in their site and coverage, and their own records have the known errors."], "members": [{"member": "bare C54-TiSi₂(001)", "note": "1s of C in MeNH2, bonded to 3 H and N; its sort is unchecked against measurements", "r²SCAN": 286.71, "RPBE": 286.59, "PBEsol": 286.54}, {"member": "bare CoSi₂(111), ending in a Si–Co–Si trilayer", "note": "1s of C in MeNH2, bonded to 3 H and N; its sort is unchecked against measurements", "r²SCAN": 286.24, "RPBE": 286.23, "PBEsol": 286.16}, {"member": "bare NiSi(010), in the setting Pnma, whose b is the shortest axis", "note": "1s of C in MeNH2, bonded to 3 H and N; its sort is unchecked against measurements", "r²SCAN": 286.75, "RPBE": 286.69, "PBEsol": 286.62}, {"member": "bare NiAl(110)", "note": "1s of C in MeNH2, bonded to 3 H and N; its sort is unchecked against measurements", "r²SCAN": 286.28, "RPBE": 286.24, "PBEsol": 286.18}, {"member": "bare RuAl(110)", "note": "1s of C in MeNH2, bonded to 3 H and N; its sort is unchecked against measurements", "r²SCAN": 286.01, "RPBE": 285.98, "PBEsol": 285.91}], "agreement": {"margin": 0.1, "all methods": {"on_each_member's_sign": {"agree": 5, "disagree": 0}, "on_each_pair's_order": {"agree": 8, "disagree": 0, "too_close_to_tell": 2}}, "RPBE against r²SCAN": {"on_each_member's_sign": {"agree": 5, "disagree": 0}, "on_each_pair's_order": {"agree": 8, "disagree": 0, "too_close_to_tell": 2}, "mean_difference": -0.052, "mean_absolute_difference_as_percent_of_the_mean_size": 0.0, "mean_absolute_difference_in_changes_between_members_as_percent_of_their_mean_size": 12.8}, "PBEsol against r²SCAN": {"on_each_member's_sign": {"agree": 5, "disagree": 0}, "on_each_pair's_order": {"agree": 8, "disagree": 0, "too_close_to_tell": 2}, "mean_difference": -0.116, "mean_absolute_difference_as_percent_of_the_mean_size": 0.0, "mean_absolute_difference_in_changes_between_members_as_percent_of_their_mean_size": 10.8}}}, {"quantity": "shift from free MeNH2's C bonded to 3 H and N, in eV", "methods_and_checks": ["Plane-wave PAW DFT in VASP 6.6.1, as the difference of total energies with and without a core hole, corrected on a surface for the hole's periodic images. Each functional takes the same structure, which r²SCAN+rVV10 in our DFT code relaxed, mostly from a learned potential's proposal. Each element's binding energies are tied to one measured line, so the functionals' agreement on their size shows little, and it's their changes between members that test them. The runs have a frozen core, and on our test molecules r²SCAN's 2p shifts of Al, Si, P and S were on average 6 to 7% larger than all-electron PySCF's, by up to 0.6 eV, and some metals' were off by as large a share or more. A small shift whose initial- and final-state parts nearly cancel can be off by a larger one. A member with unlike atoms of an element gives the sort that its note names. Unless the quantity names an element, that atom can be of another element from one member to the next, as the one that binds comes first. Outside metals each face has its own zero, its vacuum level, so a change of binding energy between faces includes that of their potentials, and spectra wouldn't show it as it stands. Members can differ in their site and coverage, and their own records have the known errors."], "members": [{"member": "bare C54-TiSi₂(001)", "note": "1s of C in MeNH2, bonded to 3 H and N; counted from free MeNH2's C bonded to 3 H and N; its sort is unchecked against measurements", "r²SCAN": -1.14, "RPBE": -1.31, "PBEsol": -1.23}, {"member": "bare CoSi₂(111), ending in a Si–Co–Si trilayer", "note": "1s of C in MeNH2, bonded to 3 H and N; counted from free MeNH2's C bonded to 3 H and N; its sort is unchecked against measurements", "r²SCAN": -0.08, "RPBE": -0.27, "PBEsol": -0.25}, {"member": "bare NiSi(010), in the setting Pnma, whose b is the shortest axis", "note": "1s of C in MeNH2, bonded to 3 H and N; counted from free MeNH2's C bonded to 3 H and N; its sort is unchecked against measurements", "r²SCAN": -0.13, "RPBE": -0.33, "PBEsol": -0.26}, {"member": "bare NiAl(110)", "note": "1s of C in MeNH2, bonded to 3 H and N; counted from free MeNH2's C bonded to 3 H and N; its sort is unchecked against measurements", "r²SCAN": -0.51, "RPBE": -0.71, "PBEsol": -0.62}, {"member": "bare RuAl(110)", "note": "1s of C in MeNH2, bonded to 3 H and N; counted from free MeNH2's C bonded to 3 H and N; its sort is unchecked against measurements", "r²SCAN": -0.85, "RPBE": -1.01, "PBEsol": -0.9}], "agreement": {"margin": 0.1, "all methods": {"on_each_member's_sign": {"agree": 4, "disagree": 0, "too_close_to_tell": 1}, "on_each_pair's_order": {"agree": 9, "disagree": 0, "too_close_to_tell": 1}}, "RPBE against r²SCAN": {"on_each_member's_sign": {"agree": 4, "disagree": 0, "too_close_to_tell": 1}, "on_each_pair's_order": {"agree": 9, "disagree": 0, "too_close_to_tell": 1}, "mean_difference": -0.184, "mean_absolute_difference_as_percent_of_the_mean_size": 33.9, "mean_absolute_difference_in_changes_between_members_as_percent_of_their_mean_size": 3.9}, "PBEsol against r²SCAN": {"on_each_member's_sign": {"agree": 4, "disagree": 0, "too_close_to_tell": 1}, "on_each_pair's_order": {"agree": 9, "disagree": 0, "too_close_to_tell": 1}, "mean_difference": -0.11, "mean_absolute_difference_as_percent_of_the_mean_size": 20.3, "mean_absolute_difference_in_changes_between_members_as_percent_of_their_mean_size": 9.9}}}, {"quantity": "shift from the substrate's own line, of a surface atom that the species has changed, in eV", "methods_and_checks": ["Plane-wave PAW DFT in VASP 6.6.1, as the difference of total energies with and without a core hole, corrected on a surface for the hole's periodic images. Each functional takes the same structure, which r²SCAN+rVV10 in our DFT code relaxed, mostly from a learned potential's proposal. Each element's binding energies are tied to one measured line, so the functionals' agreement on their size shows little, and it's their changes between members that test them. The runs have a frozen core, and on our test molecules r²SCAN's 2p shifts of Al, Si, P and S were on average 6 to 7% larger than all-electron PySCF's, by up to 0.6 eV, and some metals' were off by as large a share or more. A small shift whose initial- and final-state parts nearly cancel can be off by a larger one. A member with unlike atoms of an element gives the sort that its note names. Unless the quantity names an element, that atom can be of another element from one member to the next, as the one that binds comes first. Outside metals each face has its own zero, its vacuum level, so a change of binding energy between faces includes that of their potentials, and spectra wouldn't show it as it stands. Members can differ in their site and coverage, and their own records have the known errors."], "members": [{"member": "bare C54-TiSi₂(001)", "note": "2p3/2 of surface Ti bonded to 8 Si, and to N of the species; its sort is unchecked against measurements", "r²SCAN": 0.67, "RPBE": 0.61, "PBEsol": 0.61}, {"member": "bare CoSi₂(111), ending in a Si–Co–Si trilayer", "note": "2p3/2 of surface Si bonded to 3 Co and 3 Si, and to N of the species; its sort is unchecked against measurements", "r²SCAN": 0.11, "RPBE": 0.09, "PBEsol": 0.08}, {"member": "bare NiSi(010), in the setting Pnma, whose b is the shortest axis", "note": "2p3/2 of surface Si bonded to 4 Ni and Si, and to N of the species; its sort is unchecked against measurements", "r²SCAN": 0.27, "RPBE": 0.22, "PBEsol": 0.23}, {"member": "bare NiAl(110)", "note": "2p3/2 of surface Al bonded to 6 Ni and 2 Al, and to N of the species; its sort is unchecked against measurements", "r²SCAN": 0.31, "RPBE": 0.31, "PBEsol": 0.31}, {"member": "bare RuAl(110)", "note": "3d5/2 of surface Ru bonded to 6 Al and 4 Ru, and to N of the species; its sort is unchecked against measurements", "r²SCAN": 0.24, "RPBE": 0.21, "PBEsol": 0.23}], "agreement": {"margin": 0.1, "all methods": {"on_each_member's_sign": {"agree": 4, "disagree": 0, "too_close_to_tell": 1}, "on_each_pair's_order": {"agree": 7, "disagree": 0, "too_close_to_tell": 3}}, "RPBE against r²SCAN": {"on_each_member's_sign": {"agree": 4, "disagree": 0, "too_close_to_tell": 1}, "on_each_pair's_order": {"agree": 7, "disagree": 0, "too_close_to_tell": 3}, "mean_difference": -0.032, "mean_absolute_difference_as_percent_of_the_mean_size": 10.0, "mean_absolute_difference_in_changes_between_members_as_percent_of_their_mean_size": 12.6}, "PBEsol against r²SCAN": {"on_each_member's_sign": {"agree": 4, "disagree": 0, "too_close_to_tell": 1}, "on_each_pair's_order": {"agree": 7, "disagree": 0, "too_close_to_tell": 3}, "mean_difference": -0.028, "mean_absolute_difference_as_percent_of_the_mean_size": 8.8, "mean_absolute_difference_in_changes_between_members_as_percent_of_their_mean_size": 12.6}}}]}